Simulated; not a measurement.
{"formula": "Sr2Pb", "space_group": "Pnma", "property": "Seebeck coefficient against doping and temperature", "of": {"carriers": "electrons"}, "method": {"name": "Boltzmann equation at a constant relaxation time, on r²SCAN's bands with spin–orbit coupling", "program": "The DFT code and BoltzTraP2 26.3.1", "known_error": "In our tests on 18 doped crystals with gaps under 1 eV in r²SCAN, it missed 76 measured coefficients by 24 μV/K in the median, and nine in ten by under 100. Our checks add no k-points between the lines that a note describes, so a value can occasionally be off by several times what they show, above all where many bands cross near an edge, as in a supercell."}, "notes": ["The undoped values hang on the gap, and the coefficient above all on the assumption that electrons and holes have the same relaxation time. At 300 K they hold only for a perfect crystal, since a real one's defects can outnumber so few carriers.", "Each mass is that of one parabolic band with as many electrons and the same conductivity or Seebeck coefficient. Those are of the electrons alone, and count the undoped crystal's own among them.", "The values without an axis are for grains of all orientations side by side.", "While one sign of carrier conducts, the coefficient depends on how the relaxation time changes with energy, and not on its length. The second set of values has scattering in proportion to the density of states, which in doped crystals missed measurements by more, nearly always falling short, and sometimes had the wrong sign.", "Doping only moves the Fermi level in the static crystal's bands, which is crude at 10²¹ per cm³. Phonon drag and polarons are left out, and whether the crystal can be so doped or so heated isn't calculated.", "The remaining notes are on the crystal's structure and ground state.", "The ground state's two gaps alone don't show whether spin–orbit coupling has inverted the bands.", "Without spin–orbit coupling, the gap in r²SCAN of a compound of Pb, Bi or Po can be far wider than the real one, as it is in PbTe and Bi₂Te₃.", "With spin–orbit coupling a gap in r²SCAN is usually too narrow, unless the bands are inverted, so it needn't be nearer the real one than the gap without."], "caution": "Some of these results are doubtful; see the notes after them.", "values": {"net_doping_per_cm3": [1e+18, 1e+19, 1e+20, 1e+21], "seebeck_coefficient_microvolt_per_K": {"300 K": [-252, -151, -75, -36], "600 K": [-269, -266, -150, -74], "900 K": [-205, -256, -214, -103]}, "seebeck_coefficient_with_scattering_by_density_of_states_microvolt_per_K": {"300 K": [-112, null, 14, 13], "600 K": [-194, null, null, 21], "900 K": [-145, -131, null, 23]}, "seebeck_coefficient_by_axis_microvolt_per_K": {"a": {"300 K": [null, -136, -70, -46], "600 K": [-82, -238, -146, -82], "900 K": [-27, -133, -207, -108]}, "b": {"300 K": [-292, -161, -67, -37], "600 K": [-366, -272, -140, -69], "900 K": [-288, -297, -204, -93]}, "c": {"300 K": [null, null, -98, -27], "600 K": [null, null, -176, -75], "900 K": [-321, -330, -240, -115]}}, "conductivity_over_relaxation_time_1e18_per_ohm_m_s": {"300 K": [null, 1.5, 10, 49], "600 K": [0.27, 1.2, 8.7, 45], "900 K": [1.1, 1.5, 7.0, 40]}, "conductivity_over_relaxation_time_by_axis_1e18_per_ohm_m_s": {"a": {"300 K": [null, 1.2, 7.0, 34], "600 K": [0.28, 0.93, 6.1, 32], "900 K": [1.2, 1.3, 4.9, 29]}, "b": {"300 K": [0.28, 2.4, 17, 70], "600 K": [0.38, 1.9, 14, 64], "900 K": [1.5, 2.1, 11, 56]}, "c": {"300 K": [null, null, 6.9, 43], "600 K": [null, null, 6.3, 40], "900 K": [0.7, 1.0, 5.3, 36]}}, "undoped_seebeck_coefficient_microvolt_per_K": {"300 K": null, "600 K": -189, "900 K": -196}, "undoped_seebeck_coefficient_with_scattering_by_density_of_states_microvolt_per_K": {"300 K": -420, "600 K": -208, "900 K": -146}, "undoped_seebeck_coefficient_by_axis_microvolt_per_K": {"a": {"300 K": null, "600 K": 52, "900 K": -13}, "b": {"300 K": -505, "600 K": -356, "900 K": -285}, "c": {"300 K": null, "600 K": null, "900 K": -318}}, "undoped_conductivity_over_relaxation_time_1e18_per_ohm_m_s": {"300 K": null, "600 K": 0.22, "900 K": 1.1}, "undoped_conductivity_over_relaxation_time_by_axis_1e18_per_ohm_m_s": {"a": {"300 K": null, "600 K": 0.27, "900 K": 1.2}, "b": {"300 K": 0.0045, "600 K": 0.27, "900 K": 1.4}, "c": {"300 K": null, "600 K": null, "900 K": 0.67}}, "undoped_carriers_of_each_sign_per_cm3": {"300 K": 1.4e+16, "600 K": 1.2e+18, "900 K": 1e+19}, "fermi_level_above_the_conduction_band_bottom_eV": {"300 K": [0.01, 0.09, 0.23, 0.44], "600 K": [-0.06, 0.03, 0.19, 0.41], "900 K": [-0.06, -0.03, 0.13, 0.38]}, "conductivity_mass_in_electron_masses": {"300 K": [null, 0.19, 0.28, 0.57], "600 K": [0.22, 0.24, 0.32, 0.62], "900 K": [0.34, 0.35, 0.41, 0.7]}, "seebeck_mass_in_electron_masses": {"300 K": [0.15, 0.29, 0.56, 1.2], "600 K": [0.35, 0.41, 0.66, 1.3], "900 K": [0.63, 0.64, 0.8, 1.2]}, "highest_power_factor_over_relaxation_time_1e10_W_per_m_K2_s": {"300 K": null, "600 K": 27, "900 K": 45}, "doping_at_that_power_factor_per_cm3": {"300 K": null, "600 K": 5e+20, "900 K": 6e+20}, "seebeck_coefficient_at_that_power_factor_microvolt_per_K": {"300 K": null, "600 K": -98, "900 K": -130}, "with_a_coefficient_of_at_least_100_microvolt_per_K": {"highest_power_factor_over_relaxation_time_1e10_W_per_m_K2_s": {"300 K": null, "600 K": 27}, "doping_at_that_power_factor_per_cm3": {"300 K": null, "600 K": 4e+20}, "seebeck_coefficient_at_that_power_factor_microvolt_per_K": {"300 K": null, "600 K": -100}}, "gap_of_these_bands_eV": 0.26}, "structure": {"cell": {"a": 8.518, "b": 5.429, "c": 10.152}, "sites": [["Sr", "4c", 0.0198, 0.25, 0.1797], ["Sr", "4c", 0.1548, 0.25, 0.575], ["Pb", "4c", 0.2517, 0.25, 0.895]], "relaxed_in": "r²SCAN", "starting_structure": "a measured one from the Crystallography Open Database"}, "ground_state": {"method": "r²SCAN", "program": "dft", "energy_above_hull_meV_per_atom": 0, "magnetic_order": "none"}, "notes_on_the_results": {"notes": ["The undoped crystal's own electrons and holes change the coefficient by 10 μV/K or more up to 10¹⁸ per cm³ at 600 K and up to 10¹⁹ at 900 K, and the second set's often at heavier doping and lower temperature too. Those values hang on the gap, and on giving electrons and holes the same relaxation time. r²SCAN usually makes a gap too narrow. HSE06 gives these bands a gap of 0.12 eV.", "The bands have a gap of 0.26 eV, against a gap of 0.39 eV without spin–orbit coupling.", "Within 0.3 eV of their bottom, the conduction bands have minima at Γ (one valley), at Γ (one valley, 0.08 eV higher), at the zone-boundary point k = (0, 0.5, 0.5) (one valley, shared by 2 bands, 0.23 eV higher) and at a point near k = (0, 0.39, 0) (2 valleys, 0.28 eV higher). Here k is in the reciprocal axes of the conventional cell. Valleys with a barrier of under 15 meV between them count as one. Where two bands cross, the interpolation can make the crossing look like a valley.", "The sums count the calculated bands' states within 1.2 eV of the band edges, with BoltzTraP2's limit on the Fermi function's argument (fd._FD_XMAX) set to 60. For the second set, our script finds the mean squared velocity at each energy in bins of 0.005 meV, on up to eight randomly shifted k-meshes.", "BoltzTraP2 interpolated the bands from 490 k-points that symmetry leaves distinct, and misses further points near the edges by about 2 meV. The crystal's lattice planes lie up to 10.2 Å apart, so each k-point near a band edge was put on a line of 12 across the zone, at right angles to those planes. As a check, the sums were repeated with lines of half as many, and with a Fourier series that is smoother from one line to the next, and on a coarser mesh of the interpolated bands, each time with other random shifts. That changes the given tables of Seebeck coefficients and conductivities by 5% or less, with a coefficient's size taken as at least 86 μV/K and at most 500. Any that it changes by over 5%, or doesn't give, is null, as is an axis's coefficient wherever its conductivity is. So is any mass or power factor that rests on one, or itself changes by over 10%, or whose best doping isn't settled.", "The highest power factor is sought among the dopings of 10¹⁷ to 10²¹ per cm³ that give the coefficient the carriers' own sign, and leave the Fermi level within 0.5 eV of the gap. At 600 K its coefficient is under 100 μV/K in size, so the carriers' own conduction of heat would leave a poor thermoelectric."]}, "run_times": {"this_property": ["r²SCAN+SOC single point with band energies, 4 runs (12 atoms, 54 k-points): from 19 s (bands at 40 k-points) to 42 s (bands at 69 k-points) on 16 vCPUs (AMD EPYC), summing to 1.9 min.", "r²SCAN+SOC single point with band energies, 2 runs (12 atoms, 54 k-points): 3.2 min (bands at 177 k-points) and 3.4 min (bands at 176 k-points) on 16 vCPUs (Intel Xeon).", "BoltzTraP2, band interpolation and Boltzmann transport, 4 runs (12 atoms, 16 bands): from 15 s to 35 s (both of those: 490 irreducible k-points) on 4 vCPUs (AMD EPYC), summing to 94 s.", "BoltzTraP2, band interpolation and search for valleys (12 atoms, 16 bands, 143 irreducible k-points): 4 s on 4 vCPUs (Intel Xeon).", "Together these used 2.4 vCPU-hours."]}}